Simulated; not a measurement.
{"material": "rutile TiO₂ with 1 Zr for Ti in 8 formula units, as a (110) film at 0% biaxial strain", "wanted": "its permittivity, soft modes and gap, as a capacitor's dielectric", "series": ["rutile TiO₂ with 1 Zr for Ti in 8 formula units, as a (110) film under biaxial strain: the strain changes", "rutile TiO₂ with 1 Zr for Ti in 8 formula units, as a (hkl) film at 0% biaxial strain: the film's plane changes", "rutile TiO₂ with 1 M for Ti in 8 formula units, as a (110) film at 0% biaxial strain: M changes"], "method": "Plane-wave PAW DFT in VASP 6.6.1 (a patched build, r10 and r13), at 0 K and without spin, in a neutral periodic cell, Ti₇ZrO₁₆. It has a cutoff of 600 eV, mostly the GW potentials, a correction for Pulay stress, and 16 k-points, moved a quarter of a step off Γ. The learned potential PET-MAD searched for distortions from 33 shaken starts, and PBEsol relaxed its lowest minimum. Each functional relaxed the atoms and the lattice itself, and went on downhill wherever a vibration at Γ was unstable, alone or with a strain, whose stiffness was taken from the learned potential. So only distortions with this cell's period were tried. The film is a bulk cell with no surfaces, which can stretch and shear out of its plane. Its strain is counted from the stress-free cell's lattice in the same functional, with the shear that its dopants' order gives it, and is positive in tension. Force constants are by central differences: along all 69 directions in PBEsol, and along the soft and polar ones (10 in r²SCAN+rVV10 and 12 in the LDA) in the others, with PBEsol's between the rest. Optical permittivities and Born charges are by perturbation theory, which VASP doesn't have for meta-GGAs. So each permittivity that is labelled r²SCAN+rVV10 has that functional's structure and forces, but PBEsol's optical part and Born charges on that structure. For fields of 1 MV/cm, the atoms are relaxed at fixed strain under the field's forces on their zero-field Born charges, with the symmetry that the field leaves. Gaps are on a finer mesh through Γ. A hybrid's is for the r²SCAN+rVV10 structure, as PBEsol's gap there plus the hybrid's change from it on a coarse mesh. The dielectric-dependent hybrid is PBE0 with its share of exact exchange set to 1 over PBEsol's mean optical permittivity there.", "definitions": "Permittivities are relative and at fixed strain, for one domain with classical ions at 0 K, and have no part from moving walls, hopping defects or carriers. a, b and c are the conventional axes of the ideal rutile structure, as this cell deforms them. Where it shears them, values along a, b and c are along the three perpendicular directions that lie nearest to them. A mean is a third of the trace. A numerical range is for every force constant being 0.1 eV/Å² stiffer or softer, and a permittivity is given as over a value where a direction that carries a dipole is too flat to resolve. The permittivity between two fields is the change in electric displacement over the change in field, each applied to the relaxed cell. An axis's soft mode is the lowest transverse vibration that gives at least a tenth of the ions' permittivity along it, or else the one that gives most. Where several give about a tenth, a slight change in the forces can change which that is. Even with no strain, a film's plane can split equal vibrations, and so their share. A negative frequency is an imaginary one. A polar distortion is one that allows a polarisation which the ions on their ideal sites wouldn't, and may be only a dopant's off-centring. Shifts are from the nearest ideal sites, less the anions' mean shift. Their polarisation has no part from the electrons, and includes that of the atoms that move around a dopant or vacancy, which isn't ferroelectricity. Space groups hold within 0.012 Å, and coordinations are Hoppe's effective ones. A cell's framework is the bonds of the cations on Ti's sites, up to 1.3 times each one's mean length. The cell counts as its phase while it keeps most of the ideal framework's bonds, gains few others, and keeps roughly its shape, so it may be tilted, distorted, or rebuilt around a dopant.", "known_errors": ["Against measurements, where the first method is judged by marks that were set beforehand. In these checks alone, a cell with any polar distortion counts as having a 1/ε of 0, since none of the measured crystals is ferroelectric.", "1/ε of rutile, anatase, SnO₂ and GeO₂ at room temperature, in r²SCAN+rVV10, PBEsol and the LDA: 7 values are off by a mean 27%, 31% and 21%, or with signs −23%, −31% and −19% (mark 20%). That misses.", "1/ε of rutile, titanates and BaZrO₃ under 50 K, in r²SCAN+rVV10, PBEsol and the LDA: 6 values are off by a mean 32%, 49% and 31%, or with signs −27%, −49% and −2.7% (mark 20%). That misses.", "1/ε between undoped oxides or their axes, in r²SCAN+rVV10, PBEsol and the LDA: 20 changes are off by 23%, 24% and 26% of their mean size (mark 50%); the sign is right in 20, 20 and 20 of 20 (mark 80%). That passes. Scored again afterwards, with each polar cell's own permittivity: 20 changes are off by 24%, 26% and 26% of their mean size; the sign is right in 20, 19 and 20 of 20.", "1/ε with doping or alloying, in rutile, perovskites and MgO, where Al in rutile has only a sign, in r²SCAN+rVV10, PBEsol and the LDA: 7 changes are off by 132%, 122% and 136% of their mean size (mark 50%); the sign is right in 8, 5 and 7 of 10 (mark 80%). That misses. Scored again afterwards, with each polar cell's own permittivity: 7 changes are off by 62%, 72% and 63% of their mean size; the sign is right in 8, 6 and 7 of 10.", "Anatase's soft mode under strain, with no measurement on strained rutile, in r²SCAN+rVV10, PBEsol and the LDA: 3 changes are off by 113%, 121% and 62% of their mean size (mark 50%); the sign is right in 3, 3 and 3 of 3 (mark 100%). That misses.", "SrTiO₃'s permittivity between ±1 MV/cm at room temperature, from a fit that is probably extrapolated, and which of two directions in rutile a field lowers more, in r²SCAN+rVV10, PBEsol and the LDA: 1 value is off by 39%, 54% and 17%, or with signs 39%, 54% and 17% (mark 30%); the sign is right in 1, 1 and 1 of 1 (mark 100%). That misses.", "Undoped oxides' soft modes at room temperature, in r²SCAN+rVV10, PBEsol and the LDA: 11 values are off by a mean 17%, 27% and 15%, or with signs −14%, −27% and −9% (mark 15%). That misses.", "Lattice constants from rutile to RuO₂, IrO₂ and SnO₂, in r²SCAN+rVV10, PBEsol and the LDA: 6 changes are off by 10%, 17% and 16% of their mean size (mark 20%); the sign is right in 6, 6 and 6 of 6 (mark 100%). That passes.", "Undoped oxides' lattice constants at room temperature, in r²SCAN+rVV10, PBEsol and the LDA: 12 values are off by a mean 0.2%, 0.3% and 1.2%, or with signs −0.2%, −0.3% and −1.2% (mark 0.5%). That passes.", "Undoped oxides' optical permittivity, which for the first method is PBEsol's on its structure, in r²SCAN+rVV10, PBEsol and the LDA: 7 values are off by a mean 15%, 16% and 15%, or with signs 15%, 16% and 15% (mark 10%). That misses.", "Undoped oxides' gaps, mostly optical ones, in HSE06, the dielectric-dependent hybrid, r²SCAN+rVV10, PBEsol and the LDA: 18 values are off by a mean 8%, 6%, 29%, 42% and 40%, or with signs −2.6%, 3.0%, −29%, −42% and −40% (mark 10%); 11 changes are off by 38%, 20%, 38%, 48% and 43% of their mean size (mark 50%); the sign is right in 10, 11, 10, 9 and 10 of 11 (mark 80%). That passes.", "Undoped rutile TiO₂ is much too soft here. Its permittivity in r²SCAN+rVV10 is about 270 along a and 440 along c, against a measured 90 and 167 at room temperature, and 115 and 251 at 4 K (Samara and Peercy). So it probably turns polar too readily with strain or dopants. In PBEsol even the stress-free crystal distorts, by its vibration at (½, ½, ¼), which the real one doesn't.", "A ferroelectric cell's permittivity is that of one frozen domain. So a dopant or strain that makes it more polar can lower it here, and yet raise it at room temperature, by bringing the Curie point nearer. No such permittivity has a check against measurements.", "A finer k-mesh moved a soft mode's force constant by up to 0.1 eV/Å² in rutile, anatase and SrTiO₃, which is about 3% of a permittivity of 100, and 30% of one of 1,000. Equivalent axes can differ by as much. Four cases were repeated whole on finer meshes, which moved their gaps by under 1%.", "In the first 63 repeats in Quantum ESPRESSO, with other potentials, PBEsol's 1/ε differed by a median 3%. Soft crystals differed more: KTaO₃'s permittivity was about 330 here and 2,500 there, and BaO's 109 and 75.", "A doped cell is one arrangement, and not an average over them. So the arrangement, and the cell's shape, can decide the sign of a change, and of a trend with the share.", "The learned potential slightly favours polar forms. Of the first 135 cells that were searched again from another seed, two ended lower, by 1 and 4 meV per formula unit. "], "static_permittivity_normal_to_the_film": {"r²SCAN+rVV10": 169, "PBEsol": 223, "LDA": 135}, "static_permittivity_along_a_b_c": {"r²SCAN+rVV10": [162, 162, 245], "PBEsol": [195, 195, 318], "LDA": [155, 155, 222]}, "mean_static_permittivity": {"r²SCAN+rVV10": 190, "PBEsol": 236, "LDA": 177}, "principal_static_permittivities": {"r²SCAN+rVV10": [145, 169, 256], "PBEsol": [149, 223, 336], "LDA": [135, 152, 245]}, "optical_permittivity_along_a_b_c": {"PBEsol on the r²SCAN+rVV10 structure": [6.83, 6.83, 8.14], "PBEsol": [6.72, 6.72, 8.09], "LDA": [6.93, 6.93, 8.22]}, "normal to the film": {"static_permittivity's_numerical_range": {"r²SCAN+rVV10": [159, 182], "PBEsol": [200, 267], "LDA": [130, 141]}, "permittivity_between_fields_of_±1_MV_per_cm": {"r²SCAN+rVV10": 140, "PBEsol": 152, "LDA": 125}, "polarisation_gained_in_each_field_uC_per_cm2": {"r²SCAN+rVV10": [12.3, 12.3], "PBEsol": [13.41, 13.41], "LDA": [10.96, 10.96]}, "energy_stored_in_each_field_J_per_cm3": {"r²SCAN+rVV10": [5.66, 5.66], "PBEsol": [5.79, 5.79], "LDA": [5.21, 5.21]}}, "soft_mode_along_a_b_c_per_cm": {"r²SCAN+rVV10": [54, 54, 79], "PBEsol": [36, 36, 70], "LDA": [51, 51, 86]}, "its_share_of_the_ions'_permittivity": {"r²SCAN+rVV10": [0.27, 0.27, 0.58], "PBEsol": [0.12, 0.12, 0.64], "LDA": [0.3, 0.3, 0.51]}, "the_cell's_lowest_and_highest_optical_vibration_per_cm": {"PBEsol": [36, 800]}, "gap_eV": {"r²SCAN+rVV10": 2.34, "PBEsol": 1.99, "LDA": 1.94, "HSE06": 3.53, "dielectric-dependent hybrid": 3.23}, "dielectric-dependent_hybrid's_share_of_exact_exchange": 0.138, "space_group": {"r²SCAN+rVV10": "C2/m", "PBEsol": "C2/m", "LDA": "C2/m"}, "a_b_c_A": {"r²SCAN+rVV10": [4.626, 4.626, 2.992], "PBEsol": [4.634, 4.634, 2.981], "LDA": [4.589, 4.589, 2.96]}, "angles_deg": {"r²SCAN+rVV10": [90.0, 90.0, 90.7], "PBEsol": [90.0, 90.0, 90.8], "LDA": [90.0, 90.0, 90.5]}, "volume_per_formula_unit_A3": {"r²SCAN+rVV10": 32.01, "PBEsol": 32.01, "LDA": 31.17}, "mean_polar_shift_of_Ti_along_a_b_c_A": {"r²SCAN+rVV10": [0.0, 0.0, 0.0], "PBEsol": [0.0, 0.0, 0.0], "LDA": [0.0, 0.0, 0.0]}, "as_a_film": {"normal_along_a_b_c": [0.71, 0.71, 0.0], "mean_stress_in_the_plane_GPa": {"r²SCAN+rVV10": 0.0, "PBEsol": 0.0, "LDA": 0.0}, "energy_over_the_stress-free_cell_meV_per_formula_unit": {"r²SCAN+rVV10": 0.0, "PBEsol": 0.0, "LDA": 0.0}}, "what_explains_them_in_r²SCAN+rVV10": {"by_element": {"Ti": {"mean_bond_A": 1.953, "shortest_bond_A": 1.873, "coordination": 5.8, "largest_shift_A": 0.15, "mean_PBEsol_born_charge_along_a_b_c_e": [5.99, 5.99, 7.37]}, "Zr": {"mean_bond_A": 2.072, "shortest_bond_A": 2.06, "coordination": 6.0, "largest_shift_A": 0.0, "mean_PBEsol_born_charge_along_a_b_c_e": [6.0, 6.0, 7.16]}, "O": {"largest_shift_A": 0.13, "mean_PBEsol_born_charge_along_a_b_c_e": [-3.0, -3.0, -3.67]}}, "framework's_bonds": {"ideal": 48, "lost": 0, "new": 0}, "valence_edge": {"over_the_mean_potential_at_the_oxygen_cores_eV": 122.71, "elements'_shares": {"O": 0.98}}, "conduction_edge": {"over_the_mean_potential_at_the_oxygen_cores_eV": 125.05, "elements'_shares": {"Ti": 0.95}}}, "changes": {"from": "rutile TiO₂ with 1 Zr for Ti in 8 formula units, stress-free", "1000 over the mean static permittivity": {"r²SCAN+rVV10": 0.0, "PBEsol": -0.1, "LDA": -0.1, "methods_agree_on_the_sign": "too close to tell"}, "the gap, in eV": {"r²SCAN+rVV10": 0.0, "PBEsol": 0.0, "LDA": 0.0, "HSE06": 0.0, "dielectric-dependent hybrid": 0.0, "methods_agree_on_the_sign": "too close to tell"}}, "r²SCAN+rVV10_structure": {"cell_A": [[4.599, 4.599, 0.0], [4.652, -4.652, -0.001], [-4.625, 0.027, -5.984]], "fractional_positions": {"Ti": "0.3795 0.9010 0.7590; 0.8705 0.3490 0.7410; 0.2510 0.2615 0.5021; 0.6250 0.1250 0.2500; 0.9990 0.9885 0.9979; 0.7513 0.7343 0.5026; 0.4987 0.5157 0.9974", "Zr": "0.1250 0.6250 0.2500", "O": "0.3738 0.1798 0.7476; 0.3736 0.5688 0.7473; 0.0591 0.7607 0.5200; 0.4609 0.7607 0.5200; 0.1253 0.3123 0.2506; 0.1247 0.9377 0.2494; 0.1909 0.4893 0.9800; 0.8762 0.0702 0.7524; 0.8764 0.6812 0.7527; 0.5527 0.2468 0.4956; 0.9429 0.2468 0.4956; 0.6256 0.4320 0.2512; 0.3071 0.0032 0.0044; 0.6973 0.0032 0.0044; 0.6244 0.8180 0.2488; 0.7891 0.4893 0.9800"}}, "notes_on_the_results": {"doubts": ["The dopants have one of several orientations to the film, the same at every strain. In the stress-free cell, PBEsol's permittivity is 223 normal to this plane, and 166 to 223 over the planes that are equivalent without dopants or distortions."]}, "run_times": ["a search with the learned potential PET-MAD, 2 runs (24 atoms): 91 to 161 s each on 16 vCPUs (AMD EPYC, Intel Xeon).", "PBEsol relaxation in VASP, 4 runs (24 atoms): 169 to 293 s each on 16 vCPUs (AMD EPYC).", "PBEsol forces on displaced atoms in VASP, 12 runs (24 atoms): 698 to 2,038 s each on 16 vCPUs (AMD EPYC, Intel Xeon).", "r²SCAN+rVV10 relaxation in VASP, 2 runs (24 atoms): 1,041 to 1,179 s each on 16 vCPUs (AMD EPYC).", "PBEsol permittivity and Born charges by perturbation theory in VASP, 3 runs (24 atoms): 808 to 1,138 s each on 16 vCPUs (AMD EPYC, Intel Xeon).", "r²SCAN+rVV10 forces on displaced atoms in VASP, 8 runs (24 atoms): 425 to 952 s each on 16 vCPUs (AMD EPYC, Intel Xeon).", "r²SCAN+rVV10 relaxation under constant forces in VASP, 2 runs (24 atoms): 721 to 1,460 s each on 16 vCPUs (AMD EPYC).", "r²SCAN+rVV10 levels on a fine mesh in VASP (24 atoms): 422 s on 16 vCPUs (AMD EPYC).", "PBEsol relaxation under constant forces in VASP (24 atoms): 493 s on 16 vCPUs (AMD EPYC).", "PBEsol levels on a fine mesh in VASP, 3 runs (24 atoms): 205 to 324 s each on 16 vCPUs (AMD EPYC, Intel Xeon).", "LDA relaxation in VASP, 2 runs (24 atoms): 295 to 389 s each on 16 vCPUs (AMD EPYC).", "LDA forces on displaced atoms in VASP, 4 runs (24 atoms): 347 to 1,030 s each on 16 vCPUs (AMD EPYC).", "LDA permittivity and Born charges by perturbation theory in VASP (24 atoms): 821 s on 16 vCPUs (AMD EPYC).", "LDA relaxation under constant forces in VASP (24 atoms): 375 s on 16 vCPUs (AMD EPYC).", "LDA levels on a fine mesh in VASP (24 atoms): 172 s on 16 vCPUs (AMD EPYC).", "HSE06 single point in VASP, 2 runs (24 atoms): 673 to 707 s each on 32 vCPUs (AMD EPYC).", "dielectric-dependent hybrid single point in VASP (24 atoms): 531 s on 32 vCPUs (Intel Xeon)."]}